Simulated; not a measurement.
{"formula": "PbTcF6", "space_group": "C2/m", "property": "effective masses", "method": {"name": "r²SCAN without spin–orbit coupling or phonons, as the bare bands' conductivity masses, averaged over each edge's carriers at 300 K", "program": "The DFT code and BoltzTraP2 26.3.1"}, "notes": ["A carrier's mass is the harmonic mean over directions.", "The distance to the next band is the least at one k-point, among the states within 0.1 eV of the edge.", "Spin–orbit coupling on its heavy atoms can change the masses markedly.", "The moments are held in their order, which a real crystal may have lost at 300 K. Another order, even of nearly the same energy, can halve or double a heavy mass.", "Values are capped at 50 mₑ. A heavier mass is only rough, and the interpolation's noise can make it far too light.", "The remaining notes are on the crystal's structure and ground state.", "With spin–orbit coupling a gap in r²SCAN is usually too narrow, so it needn't be nearer the real one than the gap without.", "r²SCAN can choose the wrong magnetic order, or give one to a crystal that really has none."], "caution": "Some of these results are doubtful; see the notes after them.", "values": {"electron_mass_mₑ": 45, "electron_masses_by_direction_mₑ": {"along b": 25, "along a": 45, "normal to the ab plane": "over 50"}, "electron_density_of_states_mass_mₑ": 21, "effective_density_of_conduction_states_at_300_K_per_cm3": 2.5e+21, "distance_to_the_next_conduction_band_of_its_spin_eV": 0.0, "hole_mass_mₑ": 19, "hole_masses_by_direction_mₑ": {"at 4° from a": 11, "along b": 20, "at 4° from the normal to the ab plane": "over 50"}, "hole_density_of_states_mass_mₑ": 22, "effective_density_of_valence_states_at_300_K_per_cm3": 2.6e+21, "distance_to_the_next_valence_band_of_its_spin_eV": 0.0}, "structure": {"cell": {"a": 9.702, "b": 6.224, "c": 5.819, "beta": 122.89}, "sites": [["Pb", "2a", 0, 0, 0], ["Tc", "2d", 0, 0.5, 0.5], ["F", "4i", 0.278, 0, 0.4206], ["F", "8j", 0.0644, 0.28, 0.7769]], "relaxed_in": "r²SCAN", "starting_structure": "a calculated one from the Alexandria database"}, "ground_state": {"method": "r²SCAN", "program": "dft", "energy_above_hull_meV_per_atom": 0, "magnetic_order": "antiferromagnetic"}, "notes_on_the_results": {"notes": ["Electrons: 24.9 mₑ along b, 45.0 along a and 210 normal to the ab plane, with a harmonic mean of 44.8. Their density-of-states mass, with all bands and valleys, is 21.3 mₑ. At the edge's own wavevector, the next band of its spin lies 0.03 eV higher. Among the states within 0.1 eV of the edge, that vertical distance falls to zero.", "Holes: 10.9 mₑ at 4° from a, 19.5 along b and 74 at 4° from the normal to the ab plane, with a harmonic mean of 19.2. Their density-of-states mass, with all bands and valleys, is 22.0 mₑ. At the edge's own wavevector, the next band of its spin lies 0.01 eV lower. Among the states within 0.1 eV of the edge, that vertical distance falls to zero.", "The magnetic cell is twice as large as the crystal's primitive cell. That folds the bands, so the next band can be the same one, brought from another wavevector.", "The remaining notes are on the crystal's structure and ground state.", "Without a U, the gap in r²SCAN of a compound with moments on an open d shell can be several times too narrow."], "on_the_method": {"known_error": "We have no test on magnets or on bands as narrow as its electrons' and holes', whose masses depend strongly on the functional, and whose real carriers often hop as small polarons."}}, "run_times": {"this_property": ["r²SCAN single point with band energies, 4 runs (16 atoms, 147 k-points, spin-polarised): from 13 s (bands at 60 k-points) to 38 s (bands at 320 k-points) on 16 vCPUs (AMD EPYC), summing to 2.0 min.", "BoltzTraP2, band interpolation and Boltzmann transport (16 atoms, 12 bands, 262 irreducible k-points): 5 s on 4 vCPUs (Intel Xeon).", "Together these used 32 vCPU-minutes."]}}